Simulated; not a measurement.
{"reaction": "[Co(H₂O)₆]²⁺ + C₄H₂O₄²⁻ ⇌ [Co(C₄H₂O₄)(H₂O)₅] + H₂O", "what": "Binding of C₄H₂O₄²⁻, to give Co(II) with 1 × maleate, at a net charge of 0", "ligand": {"name": "maleate", "as_a_neutral_molecule": "C₄H₄O₄", "SMILES_without_its_movable_protons,_and_with_its_donors_numbered": "[O-:1]C(=[O:2])/C=C\\C([O-:3])=[O:4]"}, "about": "An equilibrium in water at 25 °C and infinite dilution, of the sort that decides what wet etches, cleans and polishes dissolve and keep in solution. A complex here has one central atom, and is given in its lowest form found, with whatever number of bound waters that has. Ions and ligands are crossed to fill series, so many of these species would really precipitate, polymerise or react further, or form too slowly to be seen, and none of that is considered.", "series": ["Binding of C₄H₂O₄²⁻, to give M(II) with 1 × maleate, at a net charge of 0", "Binding of L, with a charge of −2, to give Co(II) with 1 × L, at a net charge of 0", "Binding of C₄H₂O₄²⁻, to give Co(II) with n × maleate, at a net charge of +2 − 2n"], "method": {"solvent": "There are two models of the water, both inside a continuum. The fuller one gives each solute 12 explicit outer waters, beyond any that are bound to its centre. The other has no outer waters. The continuum has no hydrogen bonds, and hydrates small or highly charged ions too weakly, so without outer waters a reaction that neutralises charge is often too favourable by many powers of ten.", "structures": "The learned potential OrbMol-v2, with a cheap continuum and corrections from DFT, searched the number of bound waters, the donors, the protons' places, the shape and the conformation. The lowest forms were then relaxed in B3LYP-D4 by PySCF, in C-PCM water with SMD's radii, with def2-SVP on H to F, def2-TZVP on heavier atoms (less the main groups' f functions), and diffuse functions on N, chalcogens and halogens. They were ranked by their free energy in ωB97M-V, the main method, less 8 kJ/mol for each bound water, which is our estimate of its gain from outer waters. The lowest was given outer waters, as were any close second and any likely form with one or two more bound waters, which may last only among outer ones. The lowest of those was then taken, by that method and the potential's vibrations, or by DFT's own where those were in doubt. It's used in every method. The model with no outer waters uses the form from which that cluster was begun, which needn't be its own lowest. Except under its clusters, a species is described below as it is with no outer waters.", "outer_waters": "The learned potential searched about 250 arrangements of the outer waters on that form, and B3LYP-D4 relaxed the whole of the likeliest cluster in which the solute keeps its protons and ligands. Its vibrations are from one-sided differences of DFT's forces, less the potential's estimate of their anharmonic error. A solute X has the chemical potential of X(H₂O)₁₂, less that of (H₂O)₁₂ at a twelfth of the liquid's concentration. One minimum so stands for the liquid's many arrangements. Bound waters may come off as it relaxes, which leaves more than 12 outer ones, and those further ones are subtracted at water's own chemical potential. The solute's conformation isn't searched again among the waters, so it may keep an inner hydrogen bond that they would really open. A free ligand, or an ion with only water's ligands, usually has the mean of two or three independent searches. Any CCSD(T) value with outer waters is ωB97M-V's, plus what CCSD(T) changes in the reaction without them, in which each proton is for this counted as H₃O⁺ less H₂O. There is none if a species has another form among the waters.", "free_energies": "All methods share the terms for nuclear motion: a rigid rotor with B3LYP-D4's unscaled harmonic vibrations, from differences of its forces, with Grimme's free-rotor entropy for modes under about 100 cm⁻¹. Small imaginary wavenumbers, which waters' nearly free turns often give, count as real. The terms include the spin's multiplicity and the symmetry number, which for a complex and its clusters is that of its donors on the nearest ideal polyhedron, halved if it's chiral and its ligand isn't. A linear complex has the whole molecule's, if that is larger. Other forms, conformers and orbital degeneracy aren't counted. Solutes are at 1 mol/L, and water is the pure liquid.", "energies": "Final energies are single points by PySCF, in the def2-TZVPD basis with density fitting, in SMD's continuum of water at 25 °C, with SMD18's radii for Br and I and at least 2 Å for each metal. Elements past Kr have def2's scalar-relativistic core potentials, and there is no other relativity, no spin–orbit coupling and no counterpoise correction. The second continuum is C-PCM, with 1.2 times the van der Waals radii (1.32 Å for H, and at least 2.4 Å for metals) and no surface tensions. The values in a vacuum are on the same structures. There most ions with two or more negative charges don't bind their last electrons, which only the basis holds in. Open shells are unrestricted. Several fillings of the centre's open shell were tried where its levels lie close.", "water": "With outer waters, a water molecule's chemical potential is the step from (H₂O)₁₂ to (H₂O)₁₃, by the means of about 16 searches of each. Without them, it's that of one molecule in the continuum, at 55.34 mol/L.", "properties": "Charges, spins and Wiberg's bond orders are of ωB97M-V's orbitals in SMD, in intrinsic atomic orbitals that are built on the free atoms' Hartree–Fock orbitals. The frontier levels are that calculation's too, where the lowest empty one is often a diffuse state, and the dipole is about the centre of mass.", "tests": "Of 464 species that were searched again with twice the starts, 13 came out over 14 kJ/mol lower with outer waters, which is 2.5 powers of ten in a constant, and 13 as much higher. The largest fall was 25 kJ/mol. Of 925 searches of outer waters on ions that had several, 1 ended over 25 kJ/mol above their middle one, or the lower of two. Such a stray is left out, but wouldn't be noticed in a complex with a ligand, which nearly always has only one. In 189 reactions with no outer waters, ωB97M-V/def2-QZVPPD was 2.9 kJ/mol from the main method on average (4.2% of their free energies' mean size). In 189 reactions with no outer waters, ωB97M-V by Psi4 was 0.9 kJ/mol from the main method on average (1.3% of their free energies' mean size).", "runs": "The runs below include those on rival forms, whose warnings needn't apply to the forms that are used."}, "results": [{"model": "with 12 outer waters", "equation": "[Co(H₂O)₆]²⁺ + C₄H₂O₄²⁻ ⇌ [Co(C₄H₂O₄)(H₂O)₅] + H₂O", "known_error": "Against 553 binding constants that were measured, or follow from measured constants, ωB97M-V's values with 12 outer waters were 2.5 powers of ten off on average (50% of their mean size), with a mean error of +1.8. The other methods' average misses were: PBE0-D3(BJ) 3.3, r²SCAN-D4 2.9, CCSD(T) 2.5 (on 131). Between like-charged cases that differ only in the ion or the ligand, the 2741 changes were off by 67% of their measured mean size, and 92% of the 1754 of a power of ten or more had the right sign. Within one oxidation state, the 2708 changes were off by 67% of their measured mean size, and 92% of the 1736 of a power of ten or more had the right sign. The check of ωB97M-V, whose marks were 2 powers of ten, 50% and 85%, was missed. For the 172 with a ligand that we class, like this one, as binding by two donors, the mean error was +2.3, with a standard deviation of 1.8. For the 77 with this case's charges, the mean error was +2.1, with a standard deviation of 2.1. For the 52 with this ion, the mean error was +2.8, with a standard deviation of 2.4. For the 2 with this ligand, the mean error was +2.3.", "scatter": "Independent searches of one solute's outer waters scatter by about 6 kJ/mol, which here is a standard deviation of about 1.3 in the value.", "log₁₀ K of binding": {"ωB97M-V": 5.5, "PBE0-D3(BJ)": 6.3, "r²SCAN-D4": 6.3}, "agreement": "The 3 methods agree in sign, and span 0.8, or 15% of ωB97M-V's value. They share the structures and the model of the water, whose errors aren't in that spread."}, {"model": "with no outer waters", "equation": "[Co(H₂O)₆]²⁺ + C₄H₂O₄²⁻ ⇌ [Co(C₄H₂O₄)(H₂O)₅] + H₂O", "known_error": "Against 553 binding constants that were measured, or follow from measured constants, ωB97M-V's values with no outer waters were 9.3 powers of ten off on average (185% of their mean size), with a mean error of +9.3. The other methods' average misses were: PBE0-D3(BJ) 10.0, r²SCAN-D4 10.1, LC-ωPBE-D3(BJ) 10.4, CCSD(T) 9.1 (on 188). Between like-charged cases that differ only in the ion or the ligand, the 2741 changes were off by 121% of their measured mean size, and 93% of the 1754 of a power of ten or more had the right sign. Within one oxidation state, the 2708 changes were off by 120% of their measured mean size, and 93% of the 1736 of a power of ten or more had the right sign. The check of ωB97M-V, whose marks were 2 powers of ten, 50% and 85%, was missed. For the 172 with a ligand that we class, like this one, as binding by two donors, the mean error was +9.8, with a standard deviation of 4.6. For the 77 with this case's charges, the mean error was +10.2, with a standard deviation of 3.4. For the 52 with this ion, the mean error was +7.8, with a standard deviation of 5.1. For the 2 with this ligand, the mean error was +9.7.", "log₁₀ K of binding": {"ωB97M-V": 10.9, "PBE0-D3(BJ)": 11.4, "r²SCAN-D4": 12.6, "LC-ωPBE-D3(BJ)": 10.5}, "agreement": "The 4 methods agree in sign, and span 2.1, or 19% of ωB97M-V's value. They share the structures and the model of the water, whose errors aren't in that spread.", "in_another_continuum": {"ωB97M-V in C-PCM": 18.7}}], "free_energy's_parts_kJ_per_mol": {"ωB97M-V energy in a vacuum": -1673.3, "ωB97M-V SMD solvation": 1573.5, "B3LYP-D4 nuclear motion, with spin and symmetry": 37.5, "total with no outer waters": -62.3, "ωB97M-V change to the model with outer waters": 31.1, "total with 12 outer waters": -31.2}, "species": [{"species": "[Co(H₂O)₆]²⁺", "spin": "quartet", "spins_tried": ["quartet"], "ωB97M-V_⟨S²⟩": 3.754, "coordination_number": 6, "shape": "octahedral", "bonds_to_the_centre": [{"donor": "H₂O", "B3LYP-D4_lengths_Å": [2.112, 2.113, 2.113, 2.126, 2.126, 2.126], "ωB97M-V_bond_orders": [0.16, 0.16, 0.16, 0.16, 0.16, 0.16]}], "ωB97M-V_charges_e": {"Co": 1.44, "H₂O, on average": 0.09}, "ωB97M-V_spin_on_the_centre": 2.8, "most_positive_proton": {"on": "O", "ωB97M-V_charge_e": 0.436, "B3LYP-D4_bond_length_Å": 0.971}, "ωB97M-V_levels_eV": {"highest filled": -10.672, "lowest empty": 0.311}, "ωB97M-V_dipole_D": 8.37, "ωB97M-V_SMD_solvation_energy_kJ_per_mol": -928.8, "B3LYP-D4_zero_point_energy_kJ_per_mol": 384.8, "B3LYP-D4_symmetric_stretch_of_the_bonds_to_the_centre_cm⁻¹": 346, "symmetry_number": 24, "searched": {"relaxations by the learned potential": 396, "constitutions ranked by DFT": 13, "forms that DFT began to relax": 12}, "other_forms": [{"form": "[Co(H₂O)₅]²⁺", "spin": "quartet", "shape": "trigonal bipyramidal", "donors": {"H₂O": 5}, "free_energy_above_it_with_no_outer_waters_kJ_per_mol": {"ωB97M-V": 27.5, "PBE0-D3(BJ)": 23.6, "r²SCAN-D4": 29.8, "LC-ωPBE-D3(BJ)": 21.7}}], "its_clusters_with_outer_waters": [{"hydrogen_bonds_given_to_the_outer_waters": 12, "hydrogen_bonds_taken_from_them": 6, "ωB97M-V_charge_on_them_e": 0.52, "B3LYP-D4_bonds_to_the_centre_Å": {"H₂O": [2.138, 2.142, 2.143, 2.153, 2.156, 2.156]}, "ωB97M-V_chemical_potential_less_that_with_no_outer_waters_kJ_per_mol": -12.3}, {"hydrogen_bonds_given_to_the_outer_waters": 12, "hydrogen_bonds_taken_from_them": 3, "ωB97M-V_charge_on_them_e": 0.63, "B3LYP-D4_bonds_to_the_centre_Å": {"H₂O": [2.072, 2.134, 2.137, 2.148, 2.15, 2.172]}, "ωB97M-V_chemical_potential_less_that_with_no_outer_waters_kJ_per_mol": -23.4}, {"hydrogen_bonds_given_to_the_outer_waters": 12, "hydrogen_bonds_taken_from_them": 4, "ωB97M-V_charge_on_them_e": 0.59, "B3LYP-D4_bonds_to_the_centre_Å": {"H₂O": [2.073, 2.13, 2.151, 2.156, 2.162, 2.167]}, "ωB97M-V_chemical_potential_less_that_with_no_outer_waters_kJ_per_mol": -14.9}]}, {"species": "C₄H₂O₄²⁻", "spin": "singlet", "ωB97M-V_most_negative_donor's_charge_e": -0.79, "ωB97M-V_levels_eV": {"highest filled": -9.112, "lowest empty": 1.179}, "ωB97M-V_dipole_D": 7.71, "ωB97M-V_SMD_solvation_energy_kJ_per_mol": -893.0, "B3LYP-D4_zero_point_energy_kJ_per_mol": 148.7, "symmetry_number": 1, "searched": {"relaxations by the learned potential": 176, "constitutions ranked by DFT": 1, "forms that DFT began to relax": 2}, "its_clusters_with_outer_waters": [{"hydrogen_bonds_given_to_the_outer_waters": 0, "hydrogen_bonds_taken_from_them": 9, "ωB97M-V_charge_on_them_e": -0.61, "ωB97M-V_chemical_potential_less_that_with_no_outer_waters_kJ_per_mol": -40.2}, {"hydrogen_bonds_given_to_the_outer_waters": 0, "hydrogen_bonds_taken_from_them": 8, "ωB97M-V_charge_on_them_e": -0.58, "ωB97M-V_chemical_potential_less_that_with_no_outer_waters_kJ_per_mol": -35.7}, {"hydrogen_bonds_given_to_the_outer_waters": 0, "hydrogen_bonds_taken_from_them": 9, "ωB97M-V_charge_on_them_e": -0.61, "ωB97M-V_chemical_potential_less_that_with_no_outer_waters_kJ_per_mol": -31.8}]}, {"species": "[Co(C₄H₂O₄)(H₂O)₅]", "spin": "quartet", "spins_tried": ["quartet"], "ωB97M-V_⟨S²⟩": 3.754, "coordination_number": 6, "shape": "octahedral", "opposite_each_other": ["H₂O and H₂O", "H₂O and H₂O", "H₂O and carboxyl O of C₄H₂O₄"], "bonds_to_the_centre": [{"donor": "carboxyl O of C₄H₂O₄", "B3LYP-D4_lengths_Å": [2.067], "ωB97M-V_bond_orders": [0.2]}, {"donor": "H₂O", "B3LYP-D4_lengths_Å": [2.128, 2.133, 2.134, 2.146, 2.148], "ωB97M-V_bond_orders": [0.15, 0.16, 0.16, 0.15, 0.16]}], "ωB97M-V_charges_e": {"Co": 1.42, "C₄H₂O₄": -1.62, "H₂O, on average": 0.04}, "ωB97M-V_spin_on_the_centre": 2.79, "most_positive_proton": {"on": "O", "ωB97M-V_charge_e": 0.435, "B3LYP-D4_bond_length_Å": 0.971}, "ωB97M-V_levels_eV": {"highest filled": -9.547, "lowest empty": 0.593}, "ωB97M-V_dipole_D": 16.74, "ωB97M-V_SMD_solvation_energy_kJ_per_mol": -217.5, "B3LYP-D4_zero_point_energy_kJ_per_mol": 482.4, "symmetry_number": 4, "searched": {"relaxations by the learned potential": 220, "constitutions ranked by DFT": 32, "forms that DFT began to relax": 9}, "B3LYP-D4_harmonic_wavenumbers_cm⁻¹": "44 58 58 76 81 103 111 121 126 141 143 153 166 184 189 209 236 240 247 266 288 311 319 329 372 380 402 405 418 441 472 539 545 562 573 599 614 624 677 767 822 838 856 898 906 947 999 1006 1176 1323 1427 1439 1535 1561 1579 1580 1582 1601 1649 1696 3155 3159 3189 3254 3320 3752 3752 3802 3807 3807 3827 3827", "B3LYP-D4_atoms_Å": "Co 0.000 0.000 0.000; O -2.709 -2.939 2.282; C -3.047 -1.899 1.675; O -2.995 -1.745 0.411; C -3.615 -0.779 2.511; C -3.008 0.378 2.827; C -1.675 0.792 2.309; O -0.890 -0.114 1.862; O -1.398 2.022 2.303; H -4.617 -0.978 2.909; H -3.531 1.114 3.444; O -0.440 -2.051 -0.392; O -1.945 0.391 -0.824; O 1.901 -0.623 0.775; O 0.286 2.098 0.262; O 1.019 0.202 -1.858; H -1.384 -2.191 -0.117; H 0.089 -2.690 0.110; H -2.300 1.270 -0.624; H -2.537 -0.263 -0.363; H 2.632 -0.003 0.617; H 1.892 -0.765 1.736; H -0.246 2.260 1.093; H 1.199 2.352 0.468; H 1.259 -0.636 -2.286; H 0.542 0.711 -2.534", "its_clusters_with_outer_waters": [{"hydrogen_bonds_given_to_the_outer_waters": 7, "hydrogen_bonds_taken_from_them": 8, "ωB97M-V_charge_on_them_e": 0.04, "B3LYP-D4_bonds_to_the_centre_Å": {"carboxyl O of C₄H₂O₄": [2.097], "H₂O": [2.079, 2.116, 2.121, 2.162, 2.201]}, "ωB97M-V_chemical_potential_less_that_with_no_outer_waters_kJ_per_mol": -30.7}], "the_first_cluster's_B3LYP-D4_atoms_Å": "Co 0.000 0.000 0.000; O -2.946 -2.383 2.687; C -3.256 -1.398 1.970; O -3.297 -1.411 0.701; C -3.679 -0.138 2.681; C -2.995 1.014 2.779; C -1.670 1.256 2.148; O -0.945 0.247 1.855; O -1.322 2.445 1.910; H -4.661 -0.212 3.164; H -3.440 1.863 3.303; O -0.741 -1.933 -0.189; O -1.962 0.462 -0.883; O 1.804 -0.488 0.992; O 0.453 2.070 -0.098; O 1.062 -0.354 -1.850; H -1.645 -2.013 0.180; H -0.232 -2.735 0.080; H -2.325 1.389 -0.930; H -2.615 -0.071 -0.377; H 2.602 -0.429 0.428; H 1.859 -1.326 1.514; H -0.091 2.421 0.653; H 1.400 2.321 0.076; H 1.242 -1.328 -1.909; H 0.462 -0.127 -2.599; O -2.898 2.946 -1.317; H -2.067 3.216 -1.770; H -2.966 3.508 -0.511; O -1.993 -4.693 1.421; H -2.263 -3.888 1.926; H -2.540 -4.612 0.610; O -0.971 0.468 -3.452; H -1.387 0.004 -4.193; H -1.544 0.315 -2.666; O 0.570 -4.194 0.528; H 1.040 -3.808 1.304; H -0.308 -4.494 0.876; O 3.587 0.294 -1.011; H 2.787 0.140 -1.563; H 4.340 -0.058 -1.509; O -0.435 -1.637 3.773; H -1.268 -2.130 3.641; H -0.549 -0.894 3.133; O 1.757 -3.002 -1.807; H 1.564 -3.518 -2.605; H 1.331 -3.498 -1.076; O -0.373 3.118 -2.542; H -0.545 2.302 -3.052; H -0.010 2.785 -1.690; O -3.129 4.289 1.103; H -2.478 3.671 1.520; H -2.712 5.163 1.142; O 3.059 2.649 0.256; H 3.409 1.874 -0.244; H 3.327 3.427 -0.257; O 1.687 -2.727 2.546; H 2.394 -2.954 3.169; H 0.919 -2.404 3.094; O -3.747 -3.818 -0.618; H -3.384 -3.702 -1.509; H -3.621 -2.944 -0.179"}], "run_times": ["a search by a learned potential (OrbMol-v2, with a cheap continuum), with single points by B3LYP-D4 in C-PCM water in PySCF, 4 runs (3 to 22 atoms): 18 to 286 s each on 8 vCPUs (AMD EPYC).", "relaxation of the likeliest forms by B3LYP-D4 in C-PCM water, in PySCF, 2 runs (22 atoms): 819 to 1,046 s each on 8 vCPUs (AMD EPYC, Intel Xeon).", "a search by a learned potential (OrbMol-v2, with a cheap continuum), with single points and forces by B3LYP-D4 in C-PCM water in PySCF (22 atoms): 264 s on 8 vCPUs (AMD EPYC).", "relaxation of the likeliest forms by B3LYP-D4 in C-PCM water, in PySCF, 2 runs (3 to 10 atoms): 17 to 430 s each on 4 vCPUs (AMD EPYC).", "vibrations by B3LYP-D4 in C-PCM water, in PySCF, 2 runs (3 to 10 atoms): 5 to 171 s each on 4 vCPUs (AMD EPYC, Intel Xeon).", "def2-TZVPD single points in PySCF, in four functionals in SMD water, and in ωB97M-V also in C-PCM and a vacuum, 6 runs (3 to 19 atoms): 11 to 529 s each on 4 vCPUs (AMD EPYC, Intel Xeon).", "vibrations by B3LYP-D4 in C-PCM water, in PySCF, 3 runs (16 to 26 atoms): 251 to 1,789 s each on 16 vCPUs (AMD EPYC, Intel Xeon).", "a search of outer waters by a learned potential (OrbMol-v2, with a cheap continuum), 7 runs (46 to 62 atoms): 555 to 1,415 s each on 32 vCPUs (AMD EPYC, Intel Xeon).", "relaxation with outer waters by B3LYP-D4 in C-PCM water, in PySCF, 6 runs (46 to 55 atoms): 665 to 1,806 s each on 16 vCPUs (AMD EPYC, Intel Xeon).", "vibrations with outer waters by B3LYP-D4 in C-PCM water, in PySCF, 17 runs (46 to 62 atoms): 1,474 to 3,764 s each on 32 vCPUs (AMD EPYC, Intel Xeon).", "def2-TZVPD single points in PySCF, in three functionals in SMD water, 6 runs (46 to 55 atoms): 734 to 1,709 s each on 16 vCPUs (AMD EPYC, Intel Xeon).", "a search by a learned potential (OrbMol-v2, with a cheap continuum), with single points and forces by B3LYP-D4 in C-PCM water in PySCF (26 atoms): 1,469 s on 16 vCPUs (AMD EPYC).", "relaxation of the likeliest forms by B3LYP-D4 in C-PCM water, in PySCF (26 atoms): 2,773 s on 16 vCPUs (AMD EPYC).", "def2-TZVPD single points in PySCF, in four functionals in SMD water, and in ωB97M-V also in C-PCM and a vacuum, 4 runs (26 atoms): 851 to 1,285 s each on 8 vCPUs (AMD EPYC, Intel Xeon).", "relaxation with outer waters by B3LYP-D4 in C-PCM water, in PySCF (62 atoms): 1,312 s on 32 vCPUs (AMD EPYC).", "def2-TZVPD single points in PySCF, in three functionals in SMD water (62 atoms): 2,898 s on 32 vCPUs (Intel Xeon)."]}